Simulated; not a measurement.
{"formula": "Ca4BiNTe", "space_group": "Cmcm", "property": "band gap", "method": {"name": "HSE06, without phonons or spin–orbit coupling, but for the values that name the coupling", "program": "dft", "known_error": "In our tests on 56 compounds of Tl, Pb or Bi, HSE06 without spin–orbit coupling missed the measured gap by 0.5 eV on average, and was usually too wide."}, "notes": ["HSE06's band edges were sought on its k-mesh, at points where the ground state's bands lie at or near their edges, and where its own levels pointed to a narrower gap. So a place that symmetry doesn't fix is usually taken from those bands, and is only rough.", "The change that spin–orbit coupling makes to the gap is from HSE06 made self-consistent with it.", "In our tests on 16 gaps under 4 eV, HSE06 with the coupling was 0.2 eV narrower than measured on average, and it can be 1 eV narrower in an ionic crystal.", "Coordinates of k are in the reciprocal axes of the conventional cell."], "values": {"band_gap_eV": 1.31, "gap_type": "indirect", "valence_top_at": "Γ", "conduction_bottom_at": "zone-boundary point k = (0, 1, 0)", "least_direct_gap_eV": 1.7, "least_direct_gap_at": "near k = (0, 0.44, 0)", "band_gap_with_spin_orbit_eV": 0.87, "least_direct_gap_with_spin_orbit_eV": 1.36}, "structure": {"cell": {"a": 6.768, "b": 15.988, "c": 6.774}, "sites": [["Ca", "4c", 0, 0.0943, 0.25], ["Ca", "4c", 0, 0.4029, 0.25], ["Ca", "8d", 0.25, 0.25, 0], ["Bi", "4c", 0, 0.8936, 0.25], ["N", "4c", 0, 0.2515, 0.25], ["Te", "4c", 0, 0.6067, 0.25]], "relaxed_in": "r²SCAN+rVV10", "starting_structure": "a calculated one from the Alexandria database"}, "ground_state": {"method": "r²SCAN+rVV10", "program": "dft", "energy_above_hull_meV_per_atom": 28, "band_gap_eV": 0.95, "band_gap_with_spin_orbit_eV": 0.57, "magnetic_order": "none"}, "run_times": {"this_property": ["HSE06 single point with band energies, 2 runs (14 atoms, bands at 2 k-points): 26 s (3×3×3 k-mesh) and 27 s (48 k-points) on 16 vCPUs (AMD EPYC).", "HSE06+SOC single point with band energies (14 atoms, 3×3×3 k-mesh, bands at 2 k-points): 1.7 min on 32 vCPUs (AMD EPYC).", "Together these used 67 vCPU-minutes."]}}